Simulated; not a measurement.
{"formula": "MoO3", "space_group": "P-1", "property": "band gap", "method": {"name": "HSE06, without phonons or spin–orbit coupling, but for the values that name the coupling", "program": "dft", "known_error": "In our tests on 25 oxides of early transition metals to which it gave 2 to 4 eV, HSE06 missed the measured gap, mostly an edge of absorption, by 0.4 eV on average, and was usually too wide."}, "values": {"band_gap_eV": 2.91, "gap_type": "direct", "valence_top_at": "Γ", "conduction_bottom_at": "Γ", "least_direct_gap_eV": 2.91, "band_gap_with_spin_orbit_eV": 2.91}, "measured": ["Measured on MoO3 (orthorhombic, Pnma): band gap 3.03 eV (powder, UV-vis diffuse reflectance).", "Measured on MoO3 (orthorhombic alpha-MoO3, Pnma): band gap 3.2 eV.", "Measured on MoO3 (Pnma): band gap 2.9 eV (crystalline).", "Measured on MoO3 (orthorhombic alpha-MoO3, Pnma): smallest direct gap 3.2 eV (nanostructure, diffuse reflectance spectroscopy)."], "structure": {"cell": {"a": 7.243, "b": 7.555, "c": 7.821, "alpha": 88.72, "beta": 88.91, "gamma": 88.82}, "sites": [["Mo", "2i", 0.2589, 0.0384, 0.288], ["Mo", "2i", 0.2493, 0.5331, 0.7085], ["Mo", "2i", 0.2508, 0.5419, 0.2129], ["Mo", "2i", 0.241, 0.0296, 0.7925], ["O", "2i", 0.0009, 0.9649, 0.7881], ["O", "2i", 0.0023, 0.4635, 0.2842], ["O", "2i", 0.2072, 0.0506, 0.5031], ["O", "2i", 0.2109, 0.5518, 0.9967], ["O", "2i", 0.2141, 0.2599, 0.7871], ["O", "2i", 0.2102, 0.7604, 0.2763], ["O", "2i", 0.2872, 0.2598, 0.224], ["O", "2i", 0.2891, 0.7605, 0.7133], ["O", "2i", 0.2889, 0.4838, 0.4968], ["O", "2i", 0.2917, 0.9825, 0.0032], ["O", "2i", 0.4975, 0.4634, 0.7884], ["O", "2i", 0.4993, 0.9641, 0.2924]], "relaxed_in": "r²SCAN", "starting_structure": "a guess, made by putting other elements into another crystal's structure, and relaxing or resizing it with learned potentials"}, "ground_state": {"method": "r²SCAN", "program": "dft", "energy_above_hull_meV_per_atom": 0, "band_gap_eV": 2.03, "magnetic_order": "none"}, "notes_on_the_results": {"notes": ["Spin–orbit coupling doesn't change the gap in r²SCAN on this structure, and so is taken not to change HSE06's."]}, "run_times": {"this_property": ["HSE06 single point with band energies (32 atoms, 24 k-points, bands at 4 k-points): 37 s on 32 vCPUs (AMD EPYC).", "r²SCAN+SOC single point with band energies (32 atoms, 24 k-points, with a search for the band edges over many further k-points): 34 s on 16 vCPUs (AMD EPYC).", "Together these used 29 vCPU-minutes.", "Of these, the runs added for a study of the band edges with spin–orbit coupling (methods run: r²SCAN+SOC) used 9.1 vCPU-minutes.", "A calculation may also rest on runs that weren't added for it."]}}